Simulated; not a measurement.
{"formula": "Cu2InGaS4", "space_group": "I-4", "property": "Seebeck coefficient against doping and temperature", "of": {"carriers": "holes"}, "method": {"name": "Boltzmann equation at a constant relaxation time, on HSE06's bands with spin–orbit coupling, as our own script fitted them to its levels and r²SCAN's", "program": "The DFT code and BoltzTraP2 26.3.1", "known_error": "In our tests on 16 doped crystals with gaps under 1 eV in r²SCAN, it missed 66 measured coefficients by 20 μV/K in the median, and nine in ten by under 70."}, "notes": ["BoltzTraP2 interpolated the bands from 309 k-points that symmetry leaves distinct, and misses further points near the edges by about 1 meV.", "Each mass is that of one parabolic band with as many holes and the same conductivity or Seebeck coefficient.", "The values without an axis are for grains of all orientations side by side.", "While one sign of carrier conducts, the coefficient depends on how the relaxation time changes with energy, and not on its length. The second set of values has scattering in proportion to the density of states, which in doped crystals missed measurements by more, nearly always falling short, and sometimes had the wrong sign.", "Doping only moves the Fermi level in the static crystal's bands, which is crude at 10²¹ per cm³. Phonon drag and polarons are left out, and whether the crystal can be so doped or so heated isn't calculated.", "The remaining notes are on the crystal's structure and ground state.", "r²SCAN puts Cu's and Ag's filled d levels too high, so such a compound's gap is typically 0.6 to 1.1 eV too narrow, and can close."], "caution": "Some of these results are doubtful; see the notes after them.", "values": {"net_doping_per_cm3": [1e+18, 1e+19, 1e+20, 1e+21], "seebeck_coefficient_microvolt_per_K": {"300 K": [614, 416, 224, 73], "600 K": [702, 504, 308, 131], "900 K": [753, 555, 358, 170]}, "seebeck_coefficient_with_scattering_by_density_of_states_microvolt_per_K": {"300 K": [531, 338, 169, 42], "600 K": [640, 443, 250, 84], "900 K": [692, 495, 299, 117]}, "seebeck_coefficient_by_axis_microvolt_per_K": {"a": {"300 K": [615, 418, 225, 72], "600 K": [702, 504, 308, 130], "900 K": [752, 554, 356, 169]}, "c": {"300 K": [611, 414, 223, 74], "600 K": [703, 505, 309, 133], "900 K": [756, 558, 360, 174]}}, "conductivity_over_relaxation_time_1e18_per_ohm_m_s": {"300 K": [0.03, 0.3, 3.1, 30], "600 K": [0.03, 0.3, 3.0, 28], "900 K": [0.028, 0.28, 2.7, 26]}, "conductivity_over_relaxation_time_by_axis_1e18_per_ohm_m_s": {"a": {"300 K": [0.029, 0.29, 3.0, 29], "600 K": [0.029, 0.29, 2.9, 28], "900 K": [0.027, 0.27, 2.7, 25]}, "c": {"300 K": [0.031, 0.31, 3.2, 31], "600 K": [0.031, 0.31, 3.1, 29], "900 K": [0.029, 0.29, 2.9, 27]}}, "undoped_seebeck_coefficient_microvolt_per_K": {"900 K": -574}, "undoped_seebeck_coefficient_with_scattering_by_density_of_states_microvolt_per_K": {"900 K": -908}, "undoped_seebeck_coefficient_by_axis_microvolt_per_K": {"a": {"900 K": -588}, "c": {"900 K": -545}}, "undoped_conductivity_over_relaxation_time_1e18_per_ohm_m_s": {"900 K": 0.00024}, "undoped_conductivity_over_relaxation_time_by_axis_1e18_per_ohm_m_s": {"a": {"900 K": 0.00024}, "c": {"900 K": 0.00023}}, "undoped_carriers_of_each_sign_per_cm3": {"900 K": 1500000000000000.0}, "fermi_level_below_the_valence_band_top_eV": {"300 K": [-0.11, -0.04, 0.02, 0.15], "600 K": [-0.28, -0.16, -0.03, 0.13], "900 K": [-0.48, -0.3, -0.12, 0.1]}, "conductivity_mass_in_electron_masses": {"300 K": [0.94, 0.93, 0.92, 0.95], "600 K": [0.95, 0.95, 0.95, 1.0], "900 K": [1.0, 1.0, 1.0, 1.1]}, "seebeck_mass_in_electron_masses": {"300 K": [2.5, 2.5, 2.5, 2.5], "600 K": [2.5, 2.5, 2.5, 2.5], "900 K": [2.5, 2.5, 2.5, 2.5]}, "highest_power_factor_over_relaxation_time_1e10_W_per_m_K2_s": {"300 K": 19, "600 K": 48, "900 K": 75}, "doping_at_that_power_factor_per_cm3": {"300 K": 3e+20, "600 K": 8e+20, "900 K": 1e+21}, "seebeck_coefficient_at_that_power_factor_microvolt_per_K": {"300 K": 135, "600 K": 144, "900 K": 170}, "gap_of_these_bands_eV": 1.67}, "structure": {"cell": {"a": 5.416, "c": 10.839}, "sites": [["Cu", "2a", 0, 0, 0], ["Cu", "2c", 0, 0.5, 0.25], ["In", "2b", 0, 0, 0.5], ["Ga", "2d", 0, 0.5, 0.75], ["S", "8g", 0.2342, 0.2363, 0.8685]], "relaxed_in": "r²SCAN", "starting_structure": "a calculated one from the Open Quantum Materials Database"}, "ground_state": {"method": "r²SCAN", "program": "dft", "energy_above_hull_meV_per_atom": 4, "magnetic_order": "none"}, "notes_on_the_results": {"notes": ["The bands are r²SCAN's, corrected by a fit to HSE06's own levels at 47 k-points. Near the edges the fit misses a point that is left out of it by about 4 meV, on average.", "The bands have a gap of 1.67 eV, against a gap of 0.78 eV in r²SCAN with spin–orbit coupling.", "Within 0.3 eV of their top, the valence bands have maxima at Γ (one valley) and at Γ (one valley, shared by 2 bands, 0.02 eV lower).", "The undoped values hang on the gap, and the coefficient above all on the assumption that electrons and holes have the same relaxation time. At 900 K they hold only for a perfect crystal, since a real one's defects can outnumber so few carriers. At 900 K the coefficient can be tens of μV/K off, since the sums count no state over 18 kT from the Fermi level. At 300 and 600 K the gap is too wide for the sums to give them.", "The highest power factor is sought among the dopings of 10¹⁷ to 10²¹ per cm³ that give the coefficient the carriers' own sign, and leave the Fermi level within 0.5 eV of the gap. At 900 K it is still rising at one of those limits."]}, "run_times": {"this_property": ["r²SCAN+SOC single point with band energies, 7 runs (8 atoms, 128 k-points): from 10 s (bands at 2 k-points) to 34 s (bands at 135 k-points) on 16 vCPUs (AMD EPYC), summing to 2.3 min.", "Gaussian-process model of a hybrid's correction to the bands, 3 runs: 1 to 3 s each on 4 vCPUs (AMD EPYC), summing to 6 s.", "HSE06+SOC single point with band energies, 2 runs (8 atoms, 3×3×3 k-mesh, light settings): 2.0 min (bands at 18 k-points) and 2.7 min (bands at 23 k-points) on 16 vCPUs (AMD EPYC).", "BoltzTraP2, band interpolation and Boltzmann transport (8 atoms, 10 bands, 309 irreducible k-points): 14 s on 4 vCPUs (AMD EPYC).", "BoltzTraP2, band interpolation and search for valleys (8 atoms, 10 bands, 309 irreducible k-points): 13 s on 4 vCPUs (AMD EPYC).", "Together these used 1.9 vCPU-hours."]}}